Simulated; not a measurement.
{"formula": "AgAlP2Se6", "space_group": "C2", "property": "Seebeck coefficient against doping and temperature", "of": {"carriers": "electrons"}, "method": {"name": "Boltzmann equation at a constant relaxation time, on r²SCAN's bands with spin–orbit coupling and without rVV10", "program": "The DFT code and BoltzTraP2 26.3.1", "known_error": "In our only tests with gaps over 1 eV in r²SCAN, on three oxides and TiCoSb, whose gaps reach 2.2 eV, it fell short of all 14 measured coefficients, typically by a third."}, "notes": ["BoltzTraP2 interpolated the bands from 202 k-points that symmetry leaves distinct, and misses further points near the edges by about 2 meV.", "Each mass is that of one parabolic band with as many electrons and the same conductivity or Seebeck coefficient.", "The values without an axis are for grains of all orientations side by side. In so low a symmetry the axes are the conductivity's principal ones, which are found anew at each doping and temperature.", "While one sign of carrier conducts, the coefficient depends on how the relaxation time changes with energy, and not on its length. The second set of values has scattering in proportion to the density of states, which in doped crystals missed measurements by more, nearly always falling short, and sometimes had the wrong sign.", "Doping only moves the Fermi level in the static crystal's bands, which is crude at 10²¹ per cm³. Phonon drag and polarons are left out, and whether the crystal can be so doped or so heated isn't calculated.", "The remaining notes are on the crystal's structure and ground state.", "r²SCAN+rVV10 puts Cu's and Ag's filled d levels too high, so such a compound's gap is typically 0.6 to 1.1 eV too narrow, and can close."], "values": {"net_doping_per_cm3": [1e+18, 1e+19, 1e+20, 1e+21], "seebeck_coefficient_microvolt_per_K": {"300 K": [-338, -156, -58, -64], "600 K": [-456, -267, -145, -100], "900 K": [-580, -386, -227, -126]}, "seebeck_coefficient_with_scattering_by_density_of_states_microvolt_per_K": {"300 K": [-282, -109, 10, 35], "600 K": [-376, -185, -27, 75], "900 K": [-460, -265, -88, 49]}, "seebeck_coefficient_by_axis_microvolt_per_K": {"best conducting": {"300 K": [-338, -156, -59, -68], "600 K": [-458, -270, -150, -105], "900 K": [-585, -392, -233, -131]}, "second": {"300 K": [-338, -157, -57, -67], "600 K": [-455, -267, -144, -103], "900 K": [-580, -386, -227, -129]}, "third": {"300 K": [-336, -154, -58, -36], "600 K": [-449, -260, -131, -63], "900 K": [-558, -364, -200, -88]}}, "conductivity_over_relaxation_time_1e18_per_ohm_m_s": {"300 K": [0.1, 0.97, 7.1, 31], "600 K": [0.081, 0.78, 5.6, 26], "900 K": [0.049, 0.48, 3.9, 21]}, "conductivity_over_relaxation_time_by_axis_1e18_per_ohm_m_s": {"best conducting": {"300 K": [0.13, 1.3, 9.4, 44], "600 K": [0.11, 1.0, 7.5, 37], "900 K": [0.066, 0.64, 5.3, 30]}, "second": {"300 K": [0.13, 1.3, 9.2, 39], "600 K": [0.11, 1.0, 7.3, 34], "900 K": [0.064, 0.62, 5.1, 28]}, "third": {"300 K": [0.04, 0.38, 2.6, 10], "600 K": [0.031, 0.3, 2.0, 7.8], "900 K": [0.018, 0.17, 1.3, 6.0]}}, "undoped_seebeck_coefficient_microvolt_per_K": {"900 K": -458}, "undoped_seebeck_coefficient_with_scattering_by_density_of_states_microvolt_per_K": {"900 K": -752}, "undoped_seebeck_coefficient_by_axis_microvolt_per_K": {"best conducting": {"900 K": -427}, "second": {"900 K": -553}, "third": {"900 K": -270}}, "undoped_conductivity_over_relaxation_time_1e18_per_ohm_m_s": {"900 K": 0.00054}, "undoped_conductivity_over_relaxation_time_by_axis_1e18_per_ohm_m_s": {"best conducting": {"900 K": 0.00072}, "second": {"900 K": 0.00068}, "third": {"900 K": 0.00022}}, "undoped_carriers_of_each_sign_per_cm3": {"900 K": 8200000000000000.0}, "fermi_level_above_the_conduction_band_bottom_eV": {"300 K": [-0.03, 0.04, 0.21, 0.37], "600 K": [-0.14, -0.01, 0.15, 0.34], "900 K": [-0.3, -0.12, 0.07, 0.3]}, "conductivity_mass_in_electron_masses": {"300 K": [0.28, 0.29, 0.4, 0.91], "600 K": [0.35, 0.36, 0.5, 1.1], "900 K": [0.58, 0.59, 0.72, 1.3]}, "seebeck_mass_in_electron_masses": {"300 K": [0.3, 0.3, 0.43, 2.2], "600 K": [0.37, 0.39, 0.62, 1.8], "900 K": [0.65, 0.67, 0.87, 1.6]}, "highest_power_factor_over_relaxation_time_1e10_W_per_m_K2_s": {"300 K": 13, "600 K": 26, "900 K": 34}, "doping_at_that_power_factor_per_cm3": {"300 K": 8e+20, "600 K": 9e+20, "900 K": 8e+20}, "seebeck_coefficient_at_that_power_factor_microvolt_per_K": {"300 K": -69, "600 K": -106, "900 K": -135}, "with_a_coefficient_of_at_least_100_microvolt_per_K": {"highest_power_factor_over_relaxation_time_1e10_W_per_m_K2_s": {"300 K": 2.4}, "doping_at_that_power_factor_per_cm3": {"300 K": 1e+19}, "seebeck_coefficient_at_that_power_factor_microvolt_per_K": {"300 K": -134}}, "gap_of_these_bands_eV": 1.48}, "structure": {"cell": {"a": 6.341, "b": 10.994, "c": 7.059, "beta": 106.72}, "sites": [["Ag", "2a", 0, 0, 0], ["Al", "2a", 0, 0.6662, 0], ["P", "4c", 0.0528, 0.3334, 0.1644], ["Se", "4c", 0.2189, 0.5093, 0.2535], ["Se", "4c", 0.225, 0.6756, 0.7502], ["Se", "4c", 0.2465, 0.8146, 0.2508]], "relaxed_in": "r²SCAN+rVV10", "starting_structure": "a calculated one from the Materials Project"}, "ground_state": {"method": "r²SCAN+rVV10", "program": "dft", "energy_above_hull_meV_per_atom": 0, "magnetic_order": "none"}, "notes_on_the_results": {"notes": ["The bands have a gap of 1.48 eV, against a gap of 1.48 eV without spin–orbit coupling.", "Within 0.3 eV of their bottom, the conduction bands have minima at Γ (one valley), at a point near k = (0.58, 0, −0.02) (2 valleys, in one spin–orbit branch, 0.25 eV higher), at a point near k = (0.54, 0.01, 0) (2 valleys, in one spin–orbit branch, 0.28 eV higher) and at a point near k = (0.25, 0.78, −0.23) (4 valleys, in one spin–orbit branch, 0.30 eV higher). Here k is in the reciprocal axes of the conventional cell. Valleys with a barrier of under 15 meV between them count as one. Where the coupling parts the spins, a valley that is named for a point may lie beside it.", "The undoped values hang on the gap, and the coefficient above all on the assumption that electrons and holes have the same relaxation time. At 900 K they hold only for a perfect crystal, since a real one's defects can outnumber so few carriers. At 300 and 600 K the gap is too wide for the sums to give them.", "The highest power factor is sought among the dopings of 10¹⁷ to 10²¹ per cm³ that give the coefficient the carriers' own sign, and leave the Fermi level within 0.5 eV of the gap. At 300 K its coefficient is under 100 μV/K in size, so the carriers' own conduction of heat would leave a poor thermoelectric."]}, "run_times": {"this_property": ["r²SCAN single point, 2 runs (10 atoms): 11 s (45 k-points) and 34 s (180 k-points) on 4 vCPUs (AMD EPYC).", "r²SCAN single point with band energies (10 atoms, 45 k-points, bands at 108 k-points): 12 s on 16 vCPUs (AMD EPYC).", "r²SCAN single point with band energies, 2 runs (10 atoms, 45 k-points): 12 s (bands at 10 k-points) and 15 s (bands at 20 k-points) on 4 vCPUs (AMD EPYC).", "r²SCAN+SOC single point with band energies, 3 runs (10 atoms, 45 k-points): from 21 s (bands at 60 k-points) to 2.5 min (bands at 127 k-points) on 16 vCPUs, summing to 3.3 min.", "BoltzTraP2, band interpolation and Boltzmann transport (10 atoms, 14 bands, 202 irreducible k-points): 6 s on 4 vCPUs (AMD EPYC).", "BoltzTraP2, band interpolation and search for valleys (10 atoms, 14 bands, 202 irreducible k-points): 3 s on 4 vCPUs (AMD EPYC).", "Together these used 62 vCPU-minutes."]}}